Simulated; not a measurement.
{"formula": "Y2CoZnC", "space_group": "P4/mmm", "property": "optical response and colour of a metal", "method": {"name": "r²SCAN", "program": "dft", "known_error": "In our tests on 21 metals, its reflectance near 633 nm missed the measured one by 4 percentage points in the median, but by 19 to 28 in copper, TiN and AuAl₂, and in an earlier test by 38 in VN."}, "notes": ["The spectrum is that of independent particles, without local fields or spin–orbit coupling. The free electrons' damping isn't calculated, but taken as 0.1 eV. The transitions between bands are smeared by 0.1 eV, and their lifetimes, which would smooth peaks and dips, are left out.", "A reflectance is a flat surface's at normal incidence, and the colour is that of its mirror reflection in daylight. They and ε are means over polarisations. The film is free-standing and has that mean ε, and the sunlight is AM1.5G. The sphere is far smaller than the wavelength, and a value for a range is a mean over photon energy.", "These are the figures of the magnetic order that is given, and can change much with that order. The plasma energy and colour can be far off if the moments are false.", "The lowest plasmon is taken as the first energy at which ε₁ rises through zero with an ε₂ under 2, or under 5 if that zero is sharp. The strongest peak of energy loss can lie far higher. Over 8 eV ε₁ often grazes zero, so the plasmon can be many eV wide, and another zero could have counted. Its energy hasn't been tested against measurement.", "The remaining notes are on the crystal's structure and ground state.", "r²SCAN puts the magnetic metals Cr, Fe and Co too low in energy beside many of their compounds, so one that has been made can seem unstable, most of all where that element is among its competing phases.", "r²SCAN can give a metal moments that are too large, or that the real one lacks, and can choose the wrong order."], "values": {"unscreened_plasma_energy_of_free_electrons_eV": 3.16, "least_unscreened_plasma_energy_over_polarisations_eV": 2.95, "polarisation_of_plasmon_and_onset": "none, as they are those of the mean ε", "lowest_plasmon_eV": 14.55, "interband_onset_eV": null, "reflectance_percent": {"450 nm": 50, "550 nm": 51, "633 nm": 47, "650 nm": 48}, "permittivity_at_633_nm": {"ε1": 2.7, "ε2": 16}, "interband_ε2": {"0.5 eV": 58, "0.75 eV": 30, "1 eV": 20, "1.25 eV": 17, "1.5 eV": 17, "2 eV": 16, "3 eV": 11, "5 eV": 5.0}, "colour_CIELAB": {"L*": 76, "a*": -4, "b*": 0, "C*": 4}, "sunlight_absorbed_by_an_opaque_piece_percent": 48, "daylight_through_a_10_nm_film_percent": 26, "width_of_hyperbolic_range_eV": 0.0, "absorption_of_a_small_sphere_in_water_um2_per_um3": {"400 to 700 nm": 16, "700 to 1350 nm": 7.5}, "mean_interband_ε2_from_800_to_2500_nm": 25}, "structure": {"cell": {"a": 4.986, "c": 3.63}, "sites": [["Y", "2e", 0, 0.5, 0.5], ["Co", "1a", 0, 0, 0], ["Zn", "1c", 0.5, 0.5, 0], ["C", "1b", 0, 0, 0.5]], "relaxed_in": "r²SCAN", "starting_structure": "a calculated one from the Open Quantum Materials Database"}, "ground_state": {"method": "r²SCAN", "program": "dft", "energy_above_hull_meV_per_atom": 3, "magnetic_order": "antiferromagnetic"}, "notes_on_the_results": {"notes": ["The free electrons' plasma energy is 3.16 eV (3.3 across c and 3.0 along c). The mean ε₁ first rises through zero at 1.19 eV, but with an ε₂ of 17 that is too damped to count as a plasmon. The lowest zero that is sharp, or has little loss, is the plasmon at 14.55 eV.", "Up to 8 eV, the mean ε₂ of the transitions between bands has a local peak of 5.2 at 6.5 eV. It is already over 1 at 0.3 eV, the lowest energy that is looked at, so no onset is given. A clear window, in which it stays under 1 just above the plasmon, is looked for only where the plasmon lies under 5 eV.", "At 633 nm, by axis, ε is 5.2 + 13i across c and −2.4 + 22i along c. Depending on the polarisation, it reflects 42% across c and 57% along c, a contrast of 15 points.", "The absorption of a small sphere of it in water has no strong, clear peak between 0.5 and 5 eV, but rises to 95 μm² per μm³ by 5 eV. The sphere's plasmon needs ε₁ near −3.5 and a small ε₂.", "From 1.58 eV to 3.46 eV, ε₁ is negative for one polarisation and positive for another, and that is the widest of several such stretches. But to count as hyperbolic it has to be larger in size than ε₂ in both, and no such range is 0.05 eV wide. Within that stretch it comes nearest at 2.21 eV, where ε is 5.2 + 15i across c and −8.5 + 23i along c."]}, "run_times": {"this_property": ["r²SCAN single point with independent-particle optics (10 atoms, 490 k-points, 245-point k-mesh for the optics, 141 bands, k·p interpolation between the k-points, spin-polarised): 42 s on 16 vCPUs (AMD EPYC)."]}}